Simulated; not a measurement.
{"formula": "Nd3Si2O8Cl", "space_group": "C2/c", "property": "band gap under pressure", "method": {"name": "r²SCAN, from cells of slightly less and more volume with the shape and atoms relaxed, at 0 K", "program": "our DFT code", "known_error": "In our tests of r²SCAN on nine mostly stiff crystals without moments, the gap's dE/d ln V was on average 1.0 eV from the measured one and its dE/dP 7 meV per GPa, though a soft crystal's error per GPa can be many times that; none of those tests used our PAW files with 4f in the core."}, "notes": ["With 4f held in the core, the band edges are those of the other electrons, and the real crystal may have a 4f level between them.", "The remaining notes are on the crystal's structure and ground state.", "Nd is calculated as trivalent, with its 4f electrons held in the core, so their moment and levels are left out. Its PAW file is pslibrary's, regenerated with an added f projector that was set by agreement with VASP.", "The gap in r²SCAN is usually too narrow, but the 4f levels that are left out, above all Pr's and Tb's, can really lie inside a wide gap, and make the real one narrower still."], "values": {"gap_slope_with_pressure_meV_per_GPa": 40.9, "gap_slope_with_log_volume_eV": -4.7, "least_direct_gap_slope_with_log_volume_eV": -4.7, "hydrostatic_bulk_modulus_GPa": 115}, "structure": {"cell": {"a": 14.138, "b": 6.423, "c": 8.778, "beta": 98.27}, "sites": [["Nd", "4e", 0, 0.0729, 0.25], ["Nd", "8f", 0.1861, 0.394, 0.672], ["Si", "8f", 0.1583, 0.0536, 0.0259], ["O", "8f", 0.0773, 0.1265, 0.5334], ["O", "8f", 0.1452, 0.2375, 0.1464], ["O", "8f", 0.1541, 0.1127, 0.8458], ["O", "8f", 0.238, 0.4416, 0.419], ["Cl", "4e", 0, 0.5234, 0.25]], "relaxed_in": "r²SCAN", "starting_structure": "a measured one from the Crystallography Open Database"}, "ground_state": {"method": "r²SCAN", "program": "our DFT code", "energy_above_hull_meV_per_atom": 0, "band_gap_eV": 5.82, "magnetic_order_without_4f_moments": "none"}, "notes_on_the_results": {"notes": ["With 2% less and more volume (steps of 0.02 in ln V), and the shape and atoms relaxed, the pressure changes by +2.43 and −2.17 GPa, which is a bulk modulus of 115 GPa. Each 1% of volume changes a by 0.47%, b by 0.31% and c by 0.19%, and the angles too.", "The r²SCAN gap changes by +94 meV when squeezed and by −94 meV when stretched, so dE/d ln V is −4.70 eV and dE/dP is 40.9 meV per GPa.", "The gap stays direct, so the least direct gap has nearly the same slope."]}, "run_times": {"this_property": ["Our DFT code, r²SCAN relaxation in a fixed cell, 7 runs (28 atoms, 120 k-points): from 27 s (2 steps) to 68 s (5 steps) on 16 vCPUs (Intel Xeon), summing to 5.7 min.", "Our DFT code, r²SCAN single point with band energies, 3 runs (28 atoms, 30 k-points, bands at 42 k-points): 10 to 39 s each on 16 vCPUs, summing to 87 s.", "Together these used 1.9 vCPU-hours."]}}